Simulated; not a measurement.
{"formula": "PuAs", "space_group": "Fm-3m", "property": "relaxed structure and formation energy", "method": {"name": "r²SCAN+rVV10", "program": "dft", "known_error": "On compounds of Pa to Cm in our tests, with or without rVV10, it missed over 50 measured formation enthalpies by 0.07 to 0.08 eV per atom and 147 volumes by 2.2% on average."}, "notes": ["A learned potential took the relaxation's first steps, and DFT finished it. No distortion of lower symmetry was looked for, except any that an order of spins or orbitals brings, so the crystal may be unstable against one.", "The values with spin–orbit coupling rest on a further run, with no atom moved and the spins started along c. All the others leave it out. With Pa to Cm we haven't tested the coupling's effect on the formation energy, which can differ much between functionals.", "The hull is built from a list of measured and predicted phases of these elements, in the same method. Most of those were relaxed by a learned potential and then loosely by DFT, which in a few left the potential's cell as it was.", "In our tests the cohesive energies of Th to Cm missed by up to 1 eV per atom.", "The density takes Pu's mass number as 244.", "The states at the Fermi level are averaged over about 0.1 eV.", "A partly filled 5f shell has several states in r²SCAN, and a calculation can end in one that is up to 0.1 eV per atom above the lowest, with another gap and another ranking of the magnetic orders. In our tests, r²SCAN's volumes for metals with moments on plutonium ran from 6% too small to 10% too large.", "The moments on plutonium are the spins alone, without the orbital moment, which opposes the spin and is usually as large or larger. The real moments on plutonium, and their order, may be quite different, and in many such metals they vanish. With five 5f electrons plutonium's real moment is about 1 μB at most, and with six it is zero, so a larger spin here doesn't mean a larger real moment.", "Plutonium has no stable isotope, so this crystal is radioactive.", "r²SCAN+rVV10 can give a metal moments that are too large, or that the real one lacks, and can choose the wrong order."], "caution": "Some of these results are doubtful; see the notes after them.", "structure": {"cell": {"a": 5.924}, "sites": [["Pu", "4a", 0, 0, 0], ["As", "4b", 0.5, 0.5, 0.5]], "relaxed_in": "r²SCAN+rVV10", "before_relaxation": {"source": "a calculated one from the Materials Project", "space_group": "Fm-3m", "cell": {"a": 5.88}, "sites": [["Pu", "4a", 0, 0, 0], ["As", "4b", 0.5, 0.5, 0.5]]}}, "values": {"formation_energy_eV_per_atom": -1.369, "energy_above_hull_meV_per_atom": 0, "cohesive_energy_eV_per_atom": 4.75, "band_gap_eV": 0.0, "states_at_fermi_level_per_eV_per_atom": 0.19, "unenhanced_sommerfeld_coefficient_mJ_per_K2_per_mol_of_atoms": 0.44, "density_g_per_cm3": 10.19, "volume_Å3_per_atom": 25.99, "magnetic_order": "antiferromagnetic", "kind_of_order_is_decided_in_this_method": true, "net_moment_μB_per_formula_unit": 0.0, "formation_energy_with_spin_orbit_eV_per_atom": -1.361, "band_gap_with_spin_orbit_eV": 0.0, "states_at_fermi_level_with_spin_orbit_per_eV_per_atom": 0.21, "dimensions_of_bonding": 3, "is_polar": false, "nearest_neighbours_Å": {"Pu–As": 2.96}, "neighbours": {"Pu": "6 As at 2.96 Å [PuAs₆ octahedron]", "As": "6 Pu at 2.96 Å"}, "lowest_mixture_of_other_formulas": [{"formula": "Pu4As3", "space_group": "I-43d", "share_of_atoms": 0.5, "formation_energy_eV_per_atom": -1.283, "structure_is_by_analogy": true}, {"formula": "Pu3As4", "space_group": "I-43d", "share_of_atoms": 0.5, "formation_energy_eV_per_atom": -1.151, "structure_is_by_analogy": true}], "energy_above_that_mixture_meV_per_atom": -152}, "measured": ["The measured magnetic order is ferromagnetic, by neutron diffraction, on a single crystal, at low temperature (Burlet et al., Physical Review B, 1984).", "The measured ordered moment of its Pu atoms is 0.75 μB, at a low temperature, by neutron diffraction, on a single crystal (Burlet et al., Physical Review B, 1984). In Pu the orbital moment opposes the spin and is often the larger, so the measured moment can't be compared with a calculated spin, and any nearness of the two is chance.", "The measured Curie temperature is 123 K, by neutron diffraction, on a single crystal (Burlet et al., Physical Review B, 1984).", "The measured Weiss temperature is 129 K (quoted by Griveau et al., arXiv:1312.1576, 2013).", "A real order can be non-collinear, or repeat over a longer distance than any of the few arrangements that are calculated.", "An ordered moment that is measured by neutrons includes the orbital part, and in an antiferromagnet is lowered by zero-point fluctuations of the spins, while a calculated one is the spin within a sphere.", "Measured: density 10.39 g/cm³ (fcc).", "Measured: saturation moment per atom 0.335 μB.", "Measured: saturation moment per atom 0.175 μB."], "notes_on_the_results": {"notes": ["The formation energy is relative to distorted δ-Pu (not its usual form, antiferromagnetic in r²SCAN+rVV10, unlike the real metal) and grey As.", "Learned potentials relaxed some other structures of this formula and put them higher, and DFT didn't calculate them. The nearest is in space group Pm-3m, and is estimated to lie about 210 meV per atom higher.", "The relaxed crystal is itself among the listed phases, one from the Materials Project, and the Materials Project or the COD lists a sample in its space group.", "In its magnetic order, a distortion strains the crystal by up to 0.2%, which is averaged out in the structure that is given.", "It has no gap, as the valence and conduction bands overlap, by at least 0.38 eV. DFT can miss strong correlation in the 5f bands of plutonium, so the real states at the Fermi level may be quite different.", "With spin–orbit coupling it has no gap, as the valence and conduction bands overlap by at least 0.18 eV. Without it there is none, as they overlap by at least 0.38 eV. The two overlaps come from different k-points, so a change in them needn't all be the coupling's."]}, "run_times": {"relaxation_and_ground_state": ["r²SCAN+rVV10 single point, 5 runs (spin-polarised): from 7 s (2 atoms, 10×10×10 k-mesh, light settings) to 31 s (4 atoms, 500 k-points, light settings) on 4 vCPUs (AMD EPYC), summing to 77 s.", "r²SCAN+rVV10 single point, 4 runs (8 atoms, spin-polarised): from 23 s (432 k-points, light settings) to 62 s (1,024 k-points) on 16 vCPUs (AMD EPYC), summing to 2.5 min.", "r²SCAN+rVV10 relaxation (2 atoms, 12×12×12 k-mesh, spin-polarised, 5 steps): 51 s on 4 vCPUs (AMD EPYC).", "r²SCAN+rVV10 relaxation, 5 runs (spin-polarised): from 14 s (2 atoms, 16×16×16 k-mesh, 4 steps) to 70 s (8 atoms, 200 k-points, 5 steps) on 16 vCPUs (AMD EPYC), summing to 3.4 min.", "r²SCAN+rVV10 single point with band energies, 4 runs (8 atoms, 1,024 k-points, spin-polarised): from 32 s (bands at 21 k-points) to 60 s (bands at 303 k-points) on 16 vCPUs (AMD EPYC), summing to 3.0 min.", "r²SCAN+rVV10 single point with density of states (8 atoms, 5×5×5 k-mesh, 10×10×10 k-mesh for the density of states, spin-polarised): 24 s on 16 vCPUs (AMD EPYC).", "r²SCAN+rVV10+SOC single point with density of states (8 atoms, 5×5×5 k-mesh, 10×10×10 k-mesh for the density of states): 97 s on 16 vCPUs (AMD EPYC).", "r²SCAN+rVV10+SOC single point with band energies (8 atoms, 5×5×5 k-mesh, bands at 11 k-points): 78 s on 16 vCPUs (AMD EPYC).", "Together these used 3.4 vCPU-hours."]}}